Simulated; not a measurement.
{"formula": "TiN", "space_group": "Fm-3m", "property": "surface energy and work function", "of": {"face": "(1 1 0)", "termination": "TiN, with TiN at 1.50 Å beneath it as cut"}, "method": {"name": "r²SCAN on a slab", "program": "dft", "known_error": "In our r²SCAN tests, work functions were 0.2 eV too low on average and up to 0.7 (37 faces of 16 crystals), and five elements' mean surface energies within 21% of measurement; compounds' are untested."}, "notes": ["The surface stress is rough: in our test on one face of a metal, it went from 0.8 to 1.9 N/m with the mesh and the thickness.", "The cut breaks 47.4 Ti–Ti (2.99 Å) and 31.6 Ti–N (2.12 Å) bonds per nm², for the two new faces together.", "The slab is bare and stoichiometric. A learned potential (PET-OMat) chose its cut and starting positions, from which r²SCAN relaxed it. A reconstruction may have been missed, and no other thickness was tried."], "values": {"surface_energy_J_per_m2": 2.96, "work_function_eV": 2.98, "tensile_surface_stress_averaged_over_directions_N_per_m": 1.5, "outer_atoms_move_out_from_slab_middle_A": {"Ti": -0.17, "N": -0.04}}, "measured": ["Measured on TiN (Fm-3m): work function 4.7 eV."], "structure": {"cell": {"a": 4.232}, "sites": [["Ti", "4a", 0, 0, 0], ["N", "4b", 0.5, 0.5, 0.5]], "relaxed_in": "r²SCAN", "starting_structure": "a measured one from the Crystallography Open Database", "slab": {"atoms": 20, "thickness_A": 15.0, "surface_cell": {"a": 2.99, "b": 4.23, "gamma": 90.0}}}, "ground_state": {"method": "r²SCAN", "program": "dft", "energy_above_hull_meV_per_atom": 0, "magnetic_order": "none"}, "notes_on_the_results": {"notes": ["Another cut of this face gives 2.27 J/m²."]}, "run_times": {"this_property": ["The learned potential PET-OMat, screening and relaxations of candidate slabs, 3 runs (at most 112 atoms): from 17 s (1 face) to 31 s (7 faces) on 16 vCPUs, summing to 70 s.", "r²SCAN relaxation in a fixed cell, 4 runs (cell with vacuum): from 18 s (14 atoms, 169 k-points, 5 steps) to 81 s (40 atoms, 63 k-points, 4 steps) on 16 vCPUs, summing to 3.0 min.", "r²SCAN single point, 5 runs: from 11 s (14 atoms, 361 k-points, cell with vacuum) to 38 s (4 atoms, 5,720 k-points) on 4 vCPUs (AMD EPYC), summing to 2.1 min.", "r²SCAN single point, 3 runs (cell with vacuum): from 11 s (20 atoms, 247 k-points) to 30 s (40 atoms, 130 k-points) on 16 vCPUs (AMD EPYC), summing to 58 s.", "Together these used 91 vCPU-minutes.", "These runs were for 4 cuts of its faces together."]}}